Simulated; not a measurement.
{"formula": "ZrTi", "space_group": "Pmc2_1", "property": "orbital make-up of the electronic states", "method": {"name": "r²SCAN, with Löwdin's projections of the states", "program": "our DFT code", "known_error": "In our tests on 61 crystals, our DFT code and VASP agreed within 0.05 eV on a centre and 1 point on a share nine times in ten, but another choice of orbitals often changes a share by 10 to 60% of itself, and typically moves a centre by 0.1 eV, or by 0.3 for an early metal's d and 0.7 for a metal's p."}, "notes": ["Our DFT code projects the states on free atoms' orbitals, made orthogonal by Löwdin's method, and our own script averages over energy, so counts and shares are approximate.", "A shell's centre is the mean energy of the middle 80% of its filled states, over all its element's atoms, and its marks are the means around their 10% and 90% points. Its count includes its share of the bonds, so a formally empty shell has one too.", "Energies are from the Fermi level, and states are counted down to −17 eV. A shell may have gaps between its marks, so its centre is a mean and needn't be a level. Weight in a distant band can pull a mark far out, and the centre too.", "Densities of states are of both spins, and are converged to about 5%, except beside narrow peaks and in dips. Those at the Fermi level are averaged over about 0.1 eV, so beside a steep edge they take in its tail.", "The rest of the states lies in shells that aren't named, such as most elements' outer s, or in no orbital, as between the atoms. Most metals' empty p shells aren't projected on, so their neighbours' counts and shares take in part of that weight."], "caution": "The crystal's structure or ground state is in some doubt; see the notes after the results.", "structure": {"cell": {"a": 4.827, "b": 9.517, "c": 5.325}, "sites": [["Zr", "2a", 0, 0.0825, 0], ["Zr", "2a", 0, 0.4057, 0.0365], ["Zr", "2b", 0.5, 0.3978, 0.6583], ["Ti", "2a", 0, 0.238, 0.5026], ["Ti", "2b", 0.5, 0.083, 0.6571], ["Ti", "2b", 0.5, 0.2353, 0.1855]], "relaxed_in": "r²SCAN", "starting_structure": "a calculated one from the Open Quantum Materials Database"}, "values": {"filled_shells": {"Zr 4d": {"electrons_per_atom": 3.2, "centre_eV": -1.58, "lower_mark_eV": -2.8, "upper_mark_eV": -0.5}, "Ti 3d": {"electrons_per_atom": 2.8, "centre_eV": -1.29, "lower_mark_eV": -2.5, "upper_mark_eV": -0.4}}, "states_at_the_fermi_level_per_eV_per_atom": 0.74, "mean_states_per_eV_per_atom_in_ranges_from_the_fermi_level": {"−1.5 to 0 eV": 1.21, "−0.3 to 0 eV": 0.65, "0 to 0.3 eV": 1.25, "0 to 1.5 eV": 1.72}, "shares_at_the_fermi_level_percent": {"Ti 3d": 49, "Zr 4d": 41, "the rest": 10}, "states_at_the_fermi_level_per_eV_per_atom_of_its_element": {"Zr 4d": 0.6, "Ti 3d": 0.73}}, "ground_state": {"method": "r²SCAN", "program": "our DFT code", "energy_above_hull_meV_per_atom": 51, "magnetic_order": "none"}, "notes_on_the_results": {"notes": ["Within 1.5 eV of the Fermi level the density of states, per eV and atom and averaged over about 0.1 eV, is highest (2.14) at +1.05 eV. Within 1.5 eV of the Fermi level it is lowest (0.59) at −0.10 eV.", "The remaining notes are on the crystal's structure and ground state.", "Another structure of this formula, one from OQMD in space group Amm2, lies 6 meV per atom below the crystal."]}, "run_times": {"this_property": ["Our DFT code, r²SCAN single point with density of states (12 atoms, 224 k-points, 1,274-point k-mesh for the density of states): 69 s on 16 vCPUs (AMD EPYC)."]}}